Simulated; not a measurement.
{"formula": "BaLaMnTe4", "space_group": "P2_1/m", "property": "lattice thermal conductivity", "of": {"temperature_K": 300}, "method": {"name": "harmonic phonons by finite displacements in r²SCAN+rVV10", "program": "Our DFT code for the forces and phonopy 4.13 for the interpolation, with our own scripts for the force constants and sums", "known_error": "In our tests of r²SCAN, 11 of 136 crystals with a measured structure had an imaginary mode, and in 7 crystals whose lowest mode was at 20i to 73i cm⁻¹, VASP's lay within 9 cm⁻¹ of it."}, "notes": ["Its magnetic state has less symmetry than its space group, as has any distortion that comes with it, which can split modes, and where it makes two kinds of one named point, the softer is listed.", "Wavevectors q are in the reciprocal axes of the conventional cell.", "The values leave out spin–orbit coupling.", "The remaining notes are on the crystal's structure and ground state.", "The ground state leaves out spin–orbit coupling, which may narrow or close its gap.", "Without a U, the gap in r²SCAN+rVV10 of a compound with moments on an open d shell can be several times too narrow.", "r²SCAN+rVV10 can choose the wrong magnetic order, or give one to a crystal that really has none."], "caution": "The crystal's structure or ground state is in some doubt; see the notes after the results.", "structure": {"cell": {"a": 7.85, "b": 6.594, "c": 9.622, "beta": 107.51}, "sites": [["Ba", "2e", 0.2447, 0.25, 0.4378], ["La", "2e", 0.2385, 0.25, 0.9376], ["Mn", "2e", 0.7565, 0.25, 0.8172], ["Te", "2e", 0.9265, 0.25, 0.0993], ["Te", "2e", 0.9298, 0.25, 0.6217], ["Te", "4f", 0.4819, 0.5091, 0.7669]], "relaxed_in": "r²SCAN+rVV10", "starting_structure": "a calculated one from the Alexandria database"}, "values": {"conductivity_W_per_m_K": null}, "ground_state": {"method": "r²SCAN+rVV10", "program": "our DFT code", "energy_above_hull_meV_per_atom": 39, "magnetic_order": "antiferromagnetic"}, "notes_on_the_results": {"notes": ["No conductivity was calculated, since the Boltzmann equation needs every phonon to be real.", "There are imaginary modes at 3 of the 8 wavevectors that were calculated. The lowest calculated mode is 8i cm⁻¹ at q = (1/2, 1/2, 0). It has 71% of its kinetic energy on Te. Te moves furthest. So the crystal would probably distort at 0 K, unless zero-point motion prevents it. Heat can make such a structure stable, which harmonic phonons can't show. The interpolation between the waves goes down to 21i cm⁻¹, which may be its own error.", "The remaining notes are on the crystal's structure and ground state.", "In its magnetic order, a distortion shifts atoms by up to 0.02 Å, which is averaged out in the structure that is given."]}, "run_times": {"this_property": ["Our DFT code, r²SCAN+rVV10 single point, 190 runs (spin-polarised): from 40 s (28 atoms, 32 k-points) to 3.8 min (56 atoms, 16 k-points) on 16 vCPUs, summing to 5.0 h.", "Our DFT code, PBEsol+U single point, 4 runs (28 atoms, spin-polarised): from 13 s (12 k-points) to 46 s (4×4×4 k-mesh) on 16 vCPUs (AMD EPYC), summing to 99 s.", "Our DFT code, PBEsol+U search for the lowest filling of the orbitals (28 atoms, 4 k-points, spin-polarised, light settings): 88 s on 4 vCPUs (AMD EPYC).", "Our DFT code, PBEsol+U relaxation (28 atoms, 3×3×3 k-mesh, spin-polarised, 7 steps): 55 s on 16 vCPUs (AMD EPYC).", "Our DFT code, PBEsol+U single point with band energies, 6 runs (28 atoms, 45 k-points, spin-polarised): from 25 s (bands at 15 k-points) to 2.1 min (bands at 106 k-points) on 16 vCPUs (AMD EPYC), summing to 7.5 min.", "phonopy, phonon spectrum and thermal properties from given force constants (14 atoms): 2 s on 4 vCPUs (AMD EPYC).", "phonopy, phonon density of states from given force constants (14 atoms): 2 s on 4 vCPUs (AMD EPYC).", "Together these used 83 vCPU-hours."]}}